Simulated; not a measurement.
{"title": "HF splitting its H–F bond, from starts over InF and As, on bare In₀.₅Ga₀.₅As(110) (after 1 HF)", "sort": "a cation's further halogenation", "process": "chemical etching, by neutral molecules or atoms in a vacuum, with no ions, light or solvent", "equation": "*InF + HF(g) → *InF–F + H (on 1 As)", "notation": "A star marks an atom that is bound to the rest of the solid, a dot a dangling bond, and (g) one molecule or atom in the gas. A cation is written with every halogen that touches it, shared ones included, and without its other anions, so that isn't its valence.", "surface": "bare In₀.₅Ga₀.₅As(110). The surface had already been through *In + *As + HF(g) → *In–F + *As–H. Each earlier step gave the lowest such product that a search found, whatever its barrier.", "molecules": ["HF, hydrogen fluoride"], "series": [{"series": "A molecule parts over two of the surface's atoms (the etchant: HF; the proton's relay: none; the earlier steps: 1 × HF on one cation; the atoms to which its halves are drawn: a cation and As)", "what_changes": "the surface and its site", "here": "bare In₀.₅Ga₀.₅As(110); In and As"}, {"series": "A molecule parts over two of the surface's atoms (the etchant: HF; the proton's relay: none; the surface: bare In₀.₅Ga₀.₅As(110); the atoms to which its halves are drawn: In and As; the earlier steps' gas: HF)", "what_changes": "the number of earlier steps on that atom", "here": "1"}, {"series": "A molecule parts over two of the surface's atoms (the etchant: HX; the proton's relay: none; the surface: bare In₀.₅Ga₀.₅As(110); the earlier steps: 1 × HX on one In; the atoms to which its halves are drawn: In and As)", "what_changes": "the halogen X", "here": "F"}], "method": {"slab": "The slab was cut from the bulk crystal, with 5 atomic layers and a bare, relaxed back. The lowest 2 are held. For this record DFT relaxed all but the 24 held atoms of the slab's 62 (Ga₁₅In₁₅As₃₀HF), in a periodic cell of 10.16 by 14.35 Å at 90° (1.46 nm²) that is 25 Å high. The cell's sides and the held atoms' places were set beforehand, with our DFT code, another plane-wave PAW code.", "dft": "Plane-wave PAW DFT in VASP 6.6.1, with a cutoff of 500 eV, a 2×2 mesh of k-points shifted from Γ by 0.5 and 0.5 of a step, Gaussian smearing of 0.01 eV and a dipole correction. Each gas is one molecule in a box, at the same cutoff. The PAW datasets are VASP's As_GW, As_d, F_GW_new, Ga_d, H_GW and In_d, whose projectors are applied in real space on slabs. Of an element's two, the one with the d shell as valence is for its atoms in the bonds that the search named, those that leave, those bound to N, O or F before the step, and a gas's. Structures were converged on r²SCAN+rVV10's own forces, to 0.045 eV/Å unless a doubt says otherwise, by our optimiser, in which a learned potential only chooses the next point. Each energy is then a single point from a fresh start, with its total moment held at a whole number. Where a closed shell on a slab had orbitals that polarise easily, or a narrow gap, a start with opposed moments was tried too, and a triplet if that won, if the gap was narrow or, in r²SCAN+rVV10, if one atom had filled and empty levels close together. A molecule with a small gap was tried at other total moments. Other methods began from r²SCAN+rVV10's moments, and on a slab kept an open shell's total. The lowest state is given, and that search can miss a lower one. The values in HSE06-D3(BJ), rev-vdW-DF2 and RPBE are such single points on r²SCAN+rVV10's structures, and not those methods' own minima or saddles. RPBE has no dispersion term, so can put a state that dispersion binds, as it does a large adsorbed molecule, far too high. Short launches in RPBE start each run, seed its spins, and print the charges of r²SCAN+rVV10's orbitals, which they then hold still. Their energies and forces, of which VASP can warn, aren't used. HSE06's exact exchange is on VASP's coarser grid (PRECFOCK = Fast), which by an estimate puts about 1% of such cases off by 0.02 to 0.05 eV, or over 10% of a small value.", "search": "Paths were searched with the potential PET-MAD (PET-MAD-S 1.6, learned from r²SCAN without spin), with D3(BJ) added. From 4 choices of reacting atoms it relaxed 96 poses with the bonds half made, tried to climb from 11 of them to saddles, and drove the bonds from 10 other starts, and found 10 paths, repeats included. The choices were of these sorts: over two bonded atoms; over two atoms that aren't bonded. 5 of the lowest paths were then tried in DFT. The record gives one that runs downhill from the gas if there is one, and otherwise the lowest, preferring those without side reactions. Each saddle has a negative curvature in DFT, and was followed down on both sides. A lower path, or another reaction altogether, may exist. Any barrier between the gas and the path's start wasn't searched for in DFT. Beside those counts, a second search from 26 new starts, with another learned potential, offered DFT two further paths. The path that is given came from it.", "zero_point_terms": "They are harmonic, from the vibrations of 12 atoms at and around the reacting bonds, with all the others held. DFT's are from central differences of 0.03 Å, which soften the turning of an X–H, so that a free H₂'s or HF's reads up to about 200i cm⁻¹. "}, "known_errors": ["This sort of step hasn't been checked against measurements. Where 17 saddles from the same search were set against experiments, mostly for small molecules on silicon and metals, r²SCAN+rVV10's energy from the gas was off by 0.38 eV on average (70% of their mean size), and too low in 16. These checks, and any counts of repeated searches, are from calculations in our DFT code, another code. The quickest 26 of 28 steps that were searched afresh in both codes had the same sort of outcome, though in one a search found only a part of the path. Their r²SCAN+rVV10 barriers and other energies differed by a mean 0.018 eV (under 2%), and by at most 0.05 eV but for two reaction energies (0.13 and 0.28 eV), whose searches probably found different products. The other 2 weren't compared.", "In a random 44 steps with a whole barrier, a harder search from another seed moved that by a mean 0.04 eV (3%), and lowered no highest saddle by over 0.05 eV, but in two it found only a barrier 0.3 or 0.5 eV (5 or 48%) higher. Of eight with a partial or stray path, it lowered one by 1.05 eV (75% of those barriers' mean). Of 11 with no barrier, it gave a saddle in one. ", "Energies are electronic ones, extrapolated to no smearing, with no zero-point, thermal or entropy terms and no spin–orbit coupling. They hold for this slab and coverage, and the slab's size wasn't varied for this case.", "A surface that earlier steps prepared may not be in its lowest form. "], "doubts": ["The alloy is modelled as ordered, with alternate cube planes of In and Ga, so that the two alternate along the face's chains.", "Some of these results are doubtful; see the notes after them."], "reacting_bonds": {"mechanism_searched": "The molecule's F goes to In. Its H is drawn towards As, but may end elsewhere.", "site_and_mechanism": "over two atoms that aren't bonded", "bonds_to_form": ["In52–F63"], "bonds_to_break": ["F63–H64"], "pairs_that_the_search_drew_together": ["As59–H64"]}, "outcome": "One saddle was found on the path. The reacting atom loses a halogen on the way, so the path doesn't end in the named product.", "values": [{"quantity": "barrier, for a later part of the step, on a path to another product", "definition": "The energy of the saddle less that of the adsorbed complex. The path itself starts 0.64 eV above the latter, and no barrier between those two was calculated.", "eV": {"r²SCAN+rVV10": 1.06, "HSE06-D3(BJ)": 1.12, "rev-vdW-DF2": 0.96, "RPBE": 0.9}, "agreement": "The slab's 3 methods with dispersion span 0.16 eV, or 15% of r²SCAN+rVV10's value.", "zero_point_term_to_add_eV": {"r²SCAN+rVV10": -0.13}}, {"quantity": "saddle's energy from the gas, for a later part of the step, on a path to another product", "definition": "The energy of the saddle less that of the reactants apart. It's negative where the saddle lies below the gas's level.", "eV": {"r²SCAN+rVV10": -0.2, "HSE06-D3(BJ)": -0.01, "rev-vdW-DF2": -0.16, "RPBE": 0.19}, "agreement": "The slab's 3 methods with dispersion agree on the sign, and span 0.19 eV, or 95% of r²SCAN+rVV10's value. RPBE, without dispersion, has the opposite sign to r²SCAN+rVV10.", "zero_point_term_to_add_eV": {"r²SCAN+rVV10": -0.08}}, {"quantity": "reverse barrier, for a part of the step, with further reactions", "definition": "The energy of the saddle less that of the path's end. It isn't that of the equation as written, since other bonds have changed too (in the path's end, In52–F61 parted).", "eV": {"r²SCAN+rVV10": 0.46, "HSE06-D3(BJ)": 0.51, "rev-vdW-DF2": 0.4, "RPBE": 0.45}, "agreement": "The slab's 3 methods with dispersion span 0.11 eV, or 24% of r²SCAN+rVV10's value.", "zero_point_term_to_add_eV": {"r²SCAN+rVV10": -0.08}}, {"quantity": "adsorption energy", "definition": "The energy of the adsorbed complex less that of the reactants apart. It's negative where the gas binds, before it reacts. Only places near the reacting sites were searched.", "eV": {"r²SCAN+rVV10": -1.26, "HSE06-D3(BJ)": -1.13, "rev-vdW-DF2": -1.11, "RPBE": -0.71}, "agreement": "The slab's 3 methods with dispersion agree on the sign, and span 0.15 eV, or 12% of r²SCAN+rVV10's value. RPBE, without dispersion, has the same sign as r²SCAN+rVV10.", "zero_point_term_to_add_eV": {"r²SCAN+rVV10": 0.04}}, {"quantity": "reaction energy, with further reactions", "definition": "The energy of the path's end less that of the reactants apart. It's negative where the step releases energy. The product is the minimum in which this path ends, and may not be the lowest. It isn't that of the equation as written, since other bonds have changed too (in the path's end, In52–F61 parted).", "eV": {"r²SCAN+rVV10": -0.66, "HSE06-D3(BJ)": -0.52, "rev-vdW-DF2": -0.56, "RPBE": -0.26}, "agreement": "The slab's 3 methods with dispersion agree on the sign, and span 0.14 eV, or 21% of r²SCAN+rVV10's value. RPBE, without dispersion, has the same sign as r²SCAN+rVV10.", "zero_point_term_to_add_eV": {"r²SCAN+rVV10": -0.01}}], "states": {"about": "All of these are r²SCAN+rVV10's, unless a key names another method. An atom's number is its place in the cell, and a bonded neighbour is any atom within about 1.3 times the sum of the covalent radii, which at a saddle can be a mere contact. Energies count from the surface before the step, with any arriving gas far away. An imaginary wavenumber is from DFT's curvature along a direction that the optimiser's model gave, so its size is roughly a lower limit. Stiff vibrations are the harmonic ones above 1300 cm⁻¹, of the atoms around the reacting bonds alone. A slab's gap and edges are those of the whole thin slab at its k-points, surface states and underside included, so they aren't the material's own. Those points omit Γ, so they can overstate even the slab's gap, and serve only to compare states. Where a molecule has no bound empty level, its LUMO is a state of its box. The dipole is the whole cell's, and is positive where its positive end is on top. Bader's charges are from VASP's smooth valence density, in basins that critic2 found, and in tests lay up to 0.23 e from those of our DFT code (about 6% of Si's, and 10% of H's). ", "in_order": [{"state": "the surface before the step", "is": "a minimum", "stiff_vibrations_per_cm": [2210], "bonded_neighbours_Å": {"In52": "F61 1.99, As49 2.60, As37 2.61, As60 2.74", "As59": "Ga56 2.42, In54 2.59, In40 2.65"}, "bader_charges_e": {"In52": 1.12, "As59": -0.57}, "gap_eV": {"r²SCAN+rVV10": 1.66, "HSE06-D3(BJ)": 2.01}, "band_edges_from_the_vacuum_eV": {"r²SCAN+rVV10": {"highest_filled": -5.64, "lowest_empty": -3.98}, "HSE06-D3(BJ)": {"highest_filled": -5.8, "lowest_empty": -3.79}}, "dipole_e_Å": -0.2}, {"state": "the arriving gas", "is": "a molecule of HF", "lengths_Å": {"F63–H64": 0.92}, "stiff_vibrations_per_cm": [4055], "bonded_neighbours_Å": {"F63": "H64 0.92", "H64": "F63 0.92"}, "bader_charges_e": {"F63": -0.77, "H64": 0.77}, "homo_lumo_gap_eV": {"r²SCAN+rVV10": 9.72, "HSE06-D3(BJ)": 10.73}}, {"state": "the adsorbed complex", "is": "a minimum off the path, the lowest that was found with the gas whole, which may lie at another site", "energy_eV": -1.26, "lengths_Å": {"F63–H64": 1.07, "F63–In52": 2.25, "H64–F61": 1.25}, "stiff_vibrations_per_cm": [1701, 2214], "bonded_neighbours_Å": {"In52": "F63 2.25, As49 2.55, As37 2.60, As60 2.71", "F61": "H64 1.25, Ga55 1.95", "F63": "H64 1.07, In52 2.25", "H64": "F63 1.07, F61 1.25"}, "bader_charges_e": {"In52": 0.97, "F61": -0.77, "F63": -0.79, "H64": 0.75, "sum over the atoms from the gas": -0.04}, "gap_eV": {"r²SCAN+rVV10": 1.65, "HSE06-D3(BJ)": 2.02}, "dipole_e_Å": -0.1, "other_bonds_since_the_reactants": "Ga55–F61 and F61–H64 formed, and In52–F61 parted"}, {"state": "the path's start", "is": "a minimum", "energy_eV": -0.62, "lengths_Å": {"In52–F63": 2.52, "F63–H64": 0.96, "As59–H64": 2.37}, "other_bonds_since_the_reactants": "Ga55–F61 formed, and In52–F61 parted"}, {"state": "the saddle", "is": "a saddle", "energy_eV": -0.2, "lengths_Å": {"In52–F63": 2.18, "F63–H64": 1.38, "As59–H64": 1.69}, "angles_deg": {"H64–F63–In52": 141}, "imaginary_wavenumber_per_cm": 779, "stiff_vibrations_per_cm": [2226], "bonded_neighbours_Å": {"In52": "F63 2.18, As37 2.60, As49 2.63, As60 2.69", "As59": "H64 1.69, Ga56 2.50, In54 2.60, In40 2.67", "F63": "In52 2.18", "H64": "As59 1.69"}, "bader_charges_e": {"In52": 1.04, "As59": -0.62, "F63": -0.75, "H64": 0.27, "sum over the atoms from the gas": -0.48}, "gap_eV": {"r²SCAN+rVV10": 1.63, "HSE06-D3(BJ)": 2.0}, "dipole_e_Å": -0.22, "other_bonds_since_the_reactants": "Ga55–F61 formed, and In52–F61 parted"}, {"state": "the path's end", "is": "a minimum", "energy_eV": -0.66, "lengths_Å": {"In52–F63": 2.0, "F63–H64": 3.06, "As59–H64": 1.51}, "stiff_vibrations_per_cm": [2199, 2213], "bonded_neighbours_Å": {"In52": "F63 2.00, As49 2.58, As37 2.64, As60 2.74", "As59": "H64 1.51, Ga56 2.47, In54 2.65, In40 2.69", "F63": "In52 2.00", "H64": "As59 1.51"}, "bader_charges_e": {"In52": 1.13, "As59": -0.34, "F63": -0.75, "H64": -0.16, "sum over the atoms from the gas": -0.91}, "gap_eV": {"r²SCAN+rVV10": 1.63, "HSE06-D3(BJ)": 2.02}, "dipole_e_Å": -0.31, "other_bonds_since_the_reactants": "Ga55–F61 formed, and In52–F61 parted"}]}, "structures": {"about": "Positions in Å of the reacting groups and the atoms that hold them, with the vacuum along +z. The minima and saddles are r²SCAN+rVV10's. The slab is periodic in its plane, so two bonded atoms may be printed a cell apart.", "the path's start": "As37 -0.85 -1.25 12.45; In40 0.06 -3.70 12.64; As49 -0.71 2.63 14.90; In52 -0.02 0.20 14.43; In54 -3.09 -4.53 14.22; Ga56 0.43 -6.95 14.16; As59 -0.61 -4.88 14.93; As60 2.59 -0.37 14.56; F63 -0.46 -1.73 15.98; H64 -0.38 -2.65 15.73", "the saddle": "As37 -0.86 -1.23 12.41; In40 0.06 -3.66 12.52; As49 -0.71 2.45 14.94; In52 -0.10 -0.09 14.62; In54 -3.19 -4.45 14.20; Ga56 0.52 -6.96 14.20; As59 -0.69 -4.86 14.78; As60 2.57 -0.34 14.57; F63 -0.34 -1.99 15.66; H64 -0.29 -3.35 15.42", "the path's end": "As37 -0.82 -1.17 12.50; In40 0.08 -3.60 12.58; As49 -0.70 2.62 14.88; In52 -0.18 0.10 14.72; In54 -3.31 -4.42 14.25; Ga56 0.51 -7.21 14.10; As59 -0.79 -5.16 14.58; As60 2.53 -0.32 14.61; F63 -0.73 -1.42 15.91; H64 -0.14 -4.41 15.72"}, "notes_on_the_results": {"doubts": ["The path's start lies 0.64 eV above the adsorbed complex. No path up to it was converged, so a higher saddle may lie there.", "By the path's end, In52–F61 parted too. The search didn't ask for that, and the energies include it.", "By the path's start F61 has already moved by over 1 Å, with Ga55–F61 formed, and In52–F61 parted. No saddle was located for that, and one may lie higher."]}, "run_times": ["search for the lowest product with the learned potential PET-MAD and D3(BJ), 2 runs (62 to 64 atoms): 120 to 122 s each on 16 vCPUs (AMD EPYC).", "r²SCAN+rVV10 relaxation in VASP, with the learned potential PET-MAD choosing the steps, 7 runs (60 to 64 atoms): 703 to 2,048 s each on 32 vCPUs (AMD EPYC, Intel Xeon).", "r²SCAN+rVV10 single point in VASP, after a rough start in RPBE, 10 runs (60 to 64 atoms): 1,018 to 2,285 s each on 32 vCPUs (AMD EPYC, Intel Xeon).", "r²SCAN+rVV10 relaxation of a molecule in VASP, with the learned potential PET-MAD choosing the steps (2 atoms): 112 s on 8 vCPUs (AMD EPYC).", "r²SCAN+rVV10 single point of a molecule in VASP, after a rough start in RPBE (2 atoms): 94 s on 8 vCPUs (AMD EPYC).", "relaxations with the learned potential PET-MAD and D3(BJ) (62 atoms): 68 s on 8 vCPUs (AMD EPYC).", "search for the step's paths with the learned potential PET-MAD and D3(BJ) (64 atoms): 942 s on 16 vCPUs (AMD EPYC).", "starts for a second search with the learned potential PET-MAD and D3(BJ) (64 atoms): 176 s on 8 vCPUs (AMD EPYC).", "searches for saddles and their ends with a learned potential, and not DFT (64 atoms): 19 s on one shared H100.", "single points on a second search's paths with the learned potential PET-MAD and D3(BJ) (64 atoms): 35 s on 4 vCPUs (AMD EPYC).", "r²SCAN+rVV10 search for saddles and their ends in VASP, with the learned potential PET-MAD choosing the steps (64 atoms): 13,707 s on 32 vCPUs (AMD EPYC).", "rev-vdW-DF2 single point of a molecule in VASP, after a rough start in RPBE (2 atoms): 34 s on 8 vCPUs (AMD EPYC).", "RPBE single point of a molecule in VASP, after a rough start in RPBE (2 atoms): 20 s on 8 vCPUs (AMD EPYC).", "HSE06-D3(BJ) single point of a molecule in VASP, after a rough start in RPBE (2 atoms): 30 s on 8 vCPUs (AMD EPYC).", "rev-vdW-DF2 single point in VASP, after a rough start in RPBE, 4 runs (62 to 64 atoms): 878 to 1,426 s each on 32 vCPUs (AMD EPYC).", "RPBE single point in VASP, after a rough start in RPBE, 4 runs (62 to 64 atoms): 706 to 909 s each on 32 vCPUs (AMD EPYC).", "HSE06-D3(BJ) single point in VASP, after a rough start in RPBE, 4 runs (62 to 64 atoms): 8,246 to 14,360 s each on 32 vCPUs (AMD EPYC, Intel Xeon).", "r²SCAN+rVV10 force constants by finite differences in VASP, 4 runs (62 to 64 atoms): 8,128 to 19,761 s each on 32 vCPUs (AMD EPYC).", "r²SCAN+rVV10 force constants by finite differences in VASP (2 atoms): 263 s on 8 vCPUs (AMD EPYC)."]}